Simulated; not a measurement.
{"material": "A free film of anatase (I4₁/amd) TiO2 with (110) faces, 13 layers of cations thick, at its crystal's own lattice, bare", "series": ["A free film of anatase (I4₁/amd) TiO2 with (110) faces, at its crystal's own lattice, bare. What changes is the thickness."], "method": "Plane-wave PAW DFT in VASP 6.6.1, with static nuclei and a 600 eV cutoff, on a neutral periodic film of Ti13O26 with 14 Å of vacuum and a dipole correction. It was cut from the crystal's r²SCAN+rVV10 structure (indexed on a cell of 3.775, 3.775 and 9.530 Å at 90.0°, 90.0° and 90.0°), with a face of 5.338 × 5.462 Å at 60.7°. Energies are on a 3×3 k-mesh. Levels are on a 2×2 one with Γ, which can miss a band's edge, and so are HSE06's energies, as differences from r²SCAN+rVV10's. One-shot HSE06 is HSE06's energy and levels on r²SCAN+rVV10's orbitals, without self-consistency. There is no vibrational energy, substrate or electrode. The learned potential PET-MAD, with an electrostatic term of ours, relaxed 149 arrangements of a face on 1 cut between the layers of cations, with the inside held, and then 18 whole films. With its steps, r²SCAN+rVV10 relaxed 1 structure. No larger cell was searched, and no other phase unless the film fell into it. Every atom was free, with no symmetry. The other functionals' values are single points on that structure and on its crystal's. By our own marks, a film keeps its phase if at most a twentieth of its middle layers' bonds break, as few are new, and as vectors they lie within 0.35 Å of the crystal's on average. A bond that moves by over 1.2 Å counts as broken.", "known_errors": ["r²SCAN+rVV10's bare surface energies, as means over Wulff shapes, against 17 measured on oxides, nearly all by calorimetry on powders: 28% off on average (our mark is 25%), and 7 are too large in size; the changes between them are 79% off (mark 50%), and 37 of 49 go the right way. This missed our marks. The measurements disagree too: monoclinic ZrO2 has 3.45 J/m² by its heat of solution (Radha et al., 2009), and 1.93 by that of adsorbing water (Drazin and Castro, 2015).", "r²SCAN+rVV10's shifts of the outer atoms, against 18 from diffraction on TiO2, Al2O3, MgO and ZnO: 64% off on average (our mark is 40%), and 12 are too large in size; 16 of 18 have the right sign. This missed our marks.", "The crystals' ionisation energies in HSE06, one-shot or self-consistent, against 9 from photoemission on oxides and GaN: 7% off on average (our mark is 10%), and 3 are too large in size; the changes between them are 71% off (mark 50%), and 24 of 27 go the right way. This missed our marks.", "A search with twice the effort, from another seed, found a lower form, by over 0.02 J/m², in 0 of 40 bare films that keep their phase. The largest gain was 0.00 J/m², or 0% of their mean surface energy.", "The records give the forms so found, but a film with no such start may have missed as much.", "In PBEsol, Quantum ESPRESSO's energies for each area differ from VASP's by 1.1% on average, in 82 of our bare films.", "On average over the 83 of our bare TiO2 films that had both, one-shot HSE06 differs from self-consistent HSE06 by 1.2% in the energy for each area, -0.04 eV (-0.4%) in the ionisation energy and +0.40 eV (+10.1%) in the gap.", "All these functionals put the anatase, brookite and α-PbO₂-type crystals under rutile, but calorimetry has the first two 27 and 7 meV per cation over it (Ranade et al., 2002), so comparisons of TiO2's phases are biased against rutile."], "thickness_at_the_crystal's_density_nm": 1.73, "r²SCAN+rVV10_phase": "Of the 42 bonds that its middle has as cut, it has broken 0, and it has made 0 new. As vectors they lie 0.08 Å from the crystal's. The coordination there is 6.0. So it keeps its phase.", "energies": {"about": "The film's energy over that of its crystal, for the area of its two faces, so it's their mean.", "surface_energy_J_per_m2": {"r²SCAN+rVV10": 1.525, "r²SCAN": 1.336, "PBEsol": 1.203, "LDA": 1.432, "one-shot HSE06": 1.229, "HSE06": 1.241, "spread_as_percent_of_the_main_value": 21}, "the_compound's_usual_phase": "rutile (P4₂/mnm)", "the_film's_energy_over_that_phase's_crystal_meV_per_cation": {"r²SCAN+rVV10": 368.2, "r²SCAN": 283.9, "PBEsol": 230.3, "LDA": 313.9, "one-shot HSE06": 209.7, "HSE06": 211.4}, "its_own_crystal's_part_of_that_meV_per_cation": {"r²SCAN+rVV10": -4.3, "r²SCAN": -42.5, "PBEsol": -63.4, "LDA": -35.8, "one-shot HSE06": -90.5, "HSE06": -91.7}}, "r²SCAN+rVV10_stress": {"about": "The film's stress beyond its crystal's, as the mean of its two faces. It's positive where a face would shrink, and x is along the cell's first axis.", "surface_stress_N_per_m": {"xx": -1.1, "yy": 0.74, "xy": 0.0}}, "levels_eV": {"the_top's_vacuum_over_the_bottom's": {"r²SCAN+rVV10": -0.01, "r²SCAN": -0.01, "PBEsol": -0.01, "LDA": -0.01, "HSE06": -0.01}, "about_the_edges": "Against the vacuum beside each face. The film's own edges are its last filled and first empty levels, wherever in the film they lie. The crystal's edges are those of the bulk, placed by the mean potential at the middle layers' cations, so they leave out surface states and confinement.", "the_film's_own_edges": {"r²SCAN+rVV10": {"top": {"ionisation_energy": 7.26, "electron_affinity": 4.59}, "bottom": {"ionisation_energy": 7.28, "electron_affinity": 4.61}, "gap": 2.67}, "one-shot HSE06": {"top": {"ionisation_energy": 7.96, "electron_affinity": 3.76}, "bottom": {"ionisation_energy": 7.97, "electron_affinity": 3.78}, "gap": 4.19}, "HSE06": {"top": {"ionisation_energy": 7.98, "electron_affinity": 4.17}, "bottom": {"ionisation_energy": 7.99, "electron_affinity": 4.18}, "gap": 3.81}}, "the_crystal's_edges": {"r²SCAN+rVV10": {"top": {"ionisation_energy": 7.3, "electron_affinity": 4.77}, "bottom": {"ionisation_energy": 7.32, "electron_affinity": 4.78}, "gap": 2.53}, "one-shot HSE06": {"top": {"ionisation_energy": 8.01, "electron_affinity": 3.95}, "bottom": {"ionisation_energy": 8.02, "electron_affinity": 3.96}, "gap": 4.06}, "HSE06": {"top": {"ionisation_energy": 8.03, "electron_affinity": 4.36}, "bottom": {"ionisation_energy": 8.05, "electron_affinity": 4.37}, "gap": 3.68}}}, "r²SCAN+rVV10_structure": {"about": "Coordinations are Hoppe's effective ones, with their weighted bond lengths. An anion's charge is Bader's, with its hydrogens'. A face's anions are those down to 1.2 Å under its outer layer of cations.", "space_group_within_0.05_A": "C2", "its_cut_leaves_two_like_faces": true, "the_crystal": {"coordination": 6.0, "bond_A": 1.945, "bader_charge_e": 2.36, "anions": ["4 O on 3 cations at 1.95 Å, -1.18 e"]}, "layers_of_cations_from_the_top": {"coordination": [4.0, 5.4, 5.9, 5.9, 5.9, 6.0, 6.0, 6.0, 5.9, 5.9, 5.9, 5.5, 4.0], "bond_A": [1.812, 1.959, 1.93, 1.952, 1.94, 1.949, 1.942, 1.949, 1.94, 1.952, 1.93, 1.959, 1.812], "bader_charge_e": [2.21, 2.28, 2.35, 2.35, 2.36, 2.35, 2.36, 2.35, 2.36, 2.35, 2.35, 2.28, 2.21]}, "spacings_between_them_A": [0.779, 1.657, 1.147, 1.449, 1.275, 1.354, 1.353, 1.275, 1.449, 1.147, 1.657, 0.779], "their_changes_from_the_crystal's_percent": [-41.6, 24.1, -14.1, 8.6, -4.5, 1.4, 1.4, -4.5, 8.6, -14.1, 24.1, -41.6], "each_face's_anions_and_any_foreign_ones_inside": {"top": ["2 O on 2 cations at 1.85 Å, -1.08 e", "1 O on 3 cations at 1.95 Å, -1.17 e"], "bottom": ["2 O on 2 cations at 1.85 Å, -1.08 e", "1 O on 3 cations at 1.95 Å, -1.17 e"]}, "cell_A": [[5.338, 0.0, 0.0], [2.669, 4.765, 0.0], [0.0, 0.0, 30.5]], "fractional_positions": {"O": "0.2564 0.3744 0.7704; 0.6685 0.6360 0.7613; 0.8317 0.9399 0.7249; 0.2409 0.0920 0.7090; 0.1982 0.5959 0.6770; 0.7800 0.4208 0.6762; 0.6893 0.0811 0.6338; 0.2721 0.9130 0.6272; 0.7067 0.5796 0.5880; 0.2893 0.4094 0.5879; 0.7967 0.9154 0.5454; 0.2142 0.0814 0.5418; 0.2025 0.5859 0.5000; 0.7877 0.4156 0.5000; 0.6953 0.0814 0.4582; 0.2790 0.9154 0.4546; 0.2921 0.4093 0.4121; 0.7046 0.5795 0.4120; 0.8059 0.9129 0.3728; 0.2205 0.0810 0.3662; 0.7902 0.4206 0.3237; 0.1969 0.5957 0.3230; 0.6580 0.0918 0.2910; 0.2194 0.9397 0.2751; 0.6865 0.6358 0.2387; 0.3602 0.3742 0.2296", "Ti": "0.5006 0.0107 0.7512; 0.9956 0.5085 0.7256; 0.9960 0.0073 0.6713; 0.4916 0.5005 0.6337; 0.4970 0.9969 0.5862; 0.9970 0.4977 0.5444; 0.9962 0.9985 0.5000; 0.4961 0.4977 0.4556; 0.4970 0.9969 0.4138; 0.9988 0.5004 0.3663; 0.9877 0.0072 0.3287; 0.4869 0.5084 0.2744; 0.4796 0.0105 0.2488"}}, "run_times": ["a crystal's r²SCAN+rVV10 relaxation in VASP, with steps from PET-MAD, 2 runs (6 atoms): 218 to 370 s each on 8 vCPUs (AMD EPYC, Intel Xeon).", "a search of the faces with the learned potential PET-MAD, 2 runs (39 atoms): 142 to 340 s each on 16 vCPUs (AMD EPYC).", "a film's r²SCAN+rVV10 relaxation in VASP, with steps from PET-MAD (39 atoms): 2,121 s on 16 vCPUs (Intel Xeon).", "a film's single points in VASP, in r²SCAN+rVV10, r²SCAN, PBEsol and the LDA, with Bader's charges by critic2 (39 atoms): 1,002 s on 16 vCPUs (Intel Xeon).", "a film's one-shot HSE06 single point in VASP, after one in r²SCAN+rVV10 (39 atoms): 558 s on 16 vCPUs (AMD EPYC).", "a film's HSE06 single point in VASP, after one in r²SCAN+rVV10 (39 atoms): 4,548 s on 32 vCPUs (AMD EPYC).", "a crystal's single points in VASP, in r²SCAN+rVV10, r²SCAN, PBEsol and the LDA, with Bader's charges by critic2, 3 runs (6 atoms): 147 to 302 s each on 8 vCPUs (AMD EPYC).", "a crystal's one-shot HSE06 single point in VASP, after one in r²SCAN+rVV10, 3 runs (6 atoms): 56 to 351 s each on 8 vCPUs (AMD EPYC).", "a crystal's HSE06 single point in VASP, after one in r²SCAN+rVV10 (6 atoms): 639 s on 8 vCPUs (AMD EPYC).", "a crystal's HSE06 single point in VASP, after one in r²SCAN+rVV10 (6 atoms): 1,172 s on 16 vCPUs (AMD EPYC).", "a crystal's HSE06 single point in VASP, after one in r²SCAN+rVV10 (6 atoms): 2,179 s on 32 vCPUs (AMD EPYC)."]}